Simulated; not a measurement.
{"formula": "Au8Zn2Sn", "space_group": "C2/m", "property": "Bader charges", "method": {"name": "r²SCAN, with Bader's analysis of the density", "program": "our DFT code", "known_error": "In our tests on over 100 crystals, our DFT code's and VASP's mean charges of an element differed by 0.01 e in the median, and by about 0.3 e at most, in perchlorates, where our DFT code's match a calculation with all the electrons."}, "notes": ["Sites are numbered by element in the order of the structure's list, and are given only where an element's atoms differ by 0.05 e or more.", "A Bader charge is not an oxidation state: in a salt it's usually smaller, and in an alloy it also counts how the atoms share the space.", "Our own script averages the atoms' charges, and gives any maximum of the density on a bond between two like atoms of a non-metal or metalloid to those atoms.", "Electrons between the atoms, as in an electride, count as an atom's unless the density has a maximum there.", "The values leave out spin–orbit coupling."], "values": {"mean_charges_e": {"Au": -0.28, "Zn": 0.7, "Sn": 0.8}, "charges_of_unlike_sites_e": {"Au1": -0.35, "Au2": -0.24, "Au3": -0.26}, "mean_basin_volumes_Å3": {"Au": 19.6, "Zn": 11.1, "Sn": 20.6}}, "structure": {"cell": {"a": 15.45, "b": 5.686, "c": 4.545, "beta": 92.57}, "sites": [["Au", "4i", 0.1899, 0, 0.2476], ["Au", "4i", 0.449, 0, 0.7461], ["Au", "8j", 0.1341, 0.2579, 0.7349], ["Zn", "4i", 0.2832, 0, 0.7605], ["Sn", "2a", 0, 0, 0]], "relaxed_in": "r²SCAN", "starting_structure": "a calculated one from the Alexandria database"}, "ground_state": {"method": "r²SCAN", "program": "our DFT code", "energy_above_hull_meV_per_atom": 57, "magnetic_order": "none"}, "notes_on_the_results": {"notes": ["The remaining notes are on the crystal's structure and ground state.", "Another structure of this formula, one from Alexandria in space group C2/m too but with its atoms arranged differently, lies 23 meV per atom below the crystal."]}, "run_times": {"this_property": ["Our DFT code, r²SCAN single point with Bader charges (11 atoms, 480 k-points): 17 s on 16 vCPUs (Intel Xeon)."]}}